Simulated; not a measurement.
{"formula": "Cu2HgSiTe2Se2", "space_group": "C2", "property": "point defect", "of": {"defect": "Si vacancy"}, "method": {"name": "HSE06 supercell at one k-point, with the atoms held where r²SCAN+rVV10 left them after a search in PBEsol, and corrected for its size", "program": "VASP 6.6.1, with our DFT code for the band gap and the permittivities, and pydefect 0.10.1 for the correction"}, "notes": ["The remaining notes are on the crystal's structure and ground state.", "r²SCAN+rVV10 puts Cu's and Ag's filled d levels too high, so such a compound's gap is typically 0.6 to 1.1 eV too narrow, and can close."], "caution": "Some of these results are doubtful; see the notes after them.", "structure": {"cell": {"a": 12.661, "b": 5.932, "c": 5.909, "beta": 116.7}, "sites": [["Cu", "4c", 0.2499, 0, 0.2774], ["Hg", "2a", 0, 0.507, 0], ["Si", "2b", 0, 0.0332, 0.5], ["Te", "4c", 0.1391, 0.7859, 0.8607], ["Se", "4c", 0.1297, 0.2366, 0.4011]], "relaxed_in": "r²SCAN+rVV10", "starting_structure": "a calculated one from the Open Quantum Materials Database"}, "values": {"host_band_gap_eV": 0.84}, "ground_state": {"method": "r²SCAN+rVV10", "program": "our DFT code", "energy_above_hull_meV_per_atom": 31, "magnetic_order": "none"}, "notes_on_the_results": {"notes": ["Charges from +2 to −4 were calculated, in a supercell of 48 atoms whose images lie 11.0 Å apart. There, at one mean-value k-point, away from Γ, VASP relaxed 43 defect structures with PBEsol, and then, with r²SCAN+rVV10, the best at each charge that the defect held. A relaxation stops, often at its first step in the second functional, once it is predicted to gain under 4 meV more in the first or 8 meV in the second, and that gain is counted. One that runs out of steps may have up to 50 meV left. The size correction (after Kumagai and Oba) uses a static permittivity of 12.4 to 15.8 by axis, from our DFT code's perturbation theory with r²SCAN. That functional gives this crystal a direct gap of only 0.25 eV, so the permittivity is a rough one, from a coarse k-mesh that avoids the points of high symmetry.", "VASP then ran HSE06 on six of the defect's structures and on the perfect cell, with the atoms held. Those are the states that were stable in r²SCAN or might become so, and the hybrid hasn't tested any other charge. The valence-band top is the perfect cell's highest level, moved by r²SCAN's step from its k-point to the true top, and the gap of 0.8 eV is HSE06's by our DFT code. These values leave out spin–orbit coupling, which narrows the ground state's gap by 0.06 eV.", "The study in r²SCAN has these doubts. The closed shell at a charge of −2 came out unstable beside a stable open one, from whose structure it wasn't started. So a lower form or spin of it may have been missed, and its energy and levels aren't settled. That charge may be the lowest in mid-gap, so the energy there isn't settled. The closed shell at a charge of −4 didn't come out stable, but may be, since in r²SCAN the size correction and the valence-band top's move to HSE06's come to over two thirds of its level's height. The hybrid ran only on its structures, so a level beside a charge of −2 isn't settled here either.", "As the Fermi level rises through the gap, the defect's charge seems to go from +2 to 0, then −3. (+2/0) lies 0.19 eV above the valence-band top and 0.64 eV below the conduction-band bottom. It takes more than one electron at once, and there the charge +1 lies at most 0.19 eV higher (which is what a free hole adds to the charge of 0), so the size of any negative U isn't known. (0/−3) isn't settled, and came out 0.70 eV above the valence-band top and 0.14 eV below the conduction-band bottom. It takes more than one electron at once, but there the charge −1 lies 0.00 eV higher and −2 lies 0.07 eV higher, so near that a negative U isn't shown.", "Counting from the valence-band top, the study from r²SCAN+rVV10's energies, in the same gap, has (0/−3) at 0.63 eV. Not all of that study's levels are settled.", "At a charge of −3, with one unpaired electron and 48% of the atoms' spin on two Te and two Se, its 2 nearest Se (at first 2.31 Å away) move about 0.1 Å inwards, and its 2 nearest Te (at first 2.53 Å away) move about 0.2 Å inwards. At a charge of 0, one Te atom nearby moves 2.4 Å, into the empty site, and then has 2 Se at 2.64 to 2.69 Å, 1 Te at 2.87 Å and 1 Hg at 3.20 Å. At a charge of +2, one Te atom nearby moves 2.1 Å, into the empty site, and then has 2 Se at 2.63 to 2.66 Å and 1 Te at 2.87 Å.", "At a charge of −2 or above, the vacancy's holes can bond the anions around it in many ways. So further starting structures brought those anions together, or moved one towards the empty site. The most promising new structures, if any, were also relaxed in r²SCAN+rVV10, and count where it finds them clearly lower. A still lower one isn't ruled out. That near the valence-band top, and at so high a charge, (+2/0) may not lie in the gap at all, given the error of the correction for the cell's size. That near the conduction-band bottom, and at so high a charge, (0/−3) may not lie in the gap at all, given the error of the correction for the cell's size.", "At a charge of 0 and +2 it has in effect become Te on Si's site beside a vacancy of Te. No barrier to that change was calculated, so a plain vacancy may persist, with other levels. Only the nearest neighbours are listed, so longer bonds may be left out."], "on_the_method": {"known_error": "This sort of defect wasn't checked systematically, but donors' levels deeper than 0.1 eV were 0.3 eV from measured ones on average, and anion vacancies' 0.5 eV."}}, "run_times": {"this_property": ["Our DFT code, r²SCAN single point, 2 runs (8 atoms): 9 s (48 k-points) and 23 s (200 k-points) on 4 vCPUs (AMD EPYC).", "Our DFT code, r²SCAN single point with band energies (8 atoms, 135 k-points, bands at 172 k-points): 20 s on 16 vCPUs (AMD EPYC).", "Our DFT code, r²SCAN single point with band energies (8 atoms, 135 k-points, bands at 5 k-points): 14 s on 4 vCPUs (AMD EPYC).", "Our DFT code, HSE06 single point with band energies, 2 runs (8 atoms, 75 k-points): 95 s (bands at 1 k-point) and 2.4 min (bands at 5 k-points) on 16 vCPUs (AMD EPYC).", "Our DFT code, HSE06 single point (8 atoms, 75 k-points): 59 s on 16 vCPUs (AMD EPYC).", "Our DFT code, r²SCAN single point with band energies (8 atoms, 5×5×5 k-mesh, bands at 4 k-points): 13 s on 4 vCPUs (AMD EPYC 9R45).", "Our DFT code, r²SCAN DFPT permittivity and Born charges with their ground state (8 atoms, 50 k-points): 7.2 min on 4 vCPUs (AMD EPYC 9R45).", "Our DFT code, r²SCAN DFPT Γ-point phonons with their ground state (8 atoms, 50 k-points): 57 min on 4 vCPUs (Intel Xeon 6975P-C).", "pydefect, finite-size charge corrections, 45 runs: 1 to 3 s each on 4 vCPUs, summing to 1.7 min.", "Its runs, timed or not, include those on the perfect crystal, and the semilocal search for the defect's structures."]}}